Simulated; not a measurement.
{"formula": "BaAl2Si2", "space_group": "I4/mmm", "property": "band gap", "method": {"name": "HSE06, without phonons or spin–orbit coupling", "program": "dft", "known_error": "In our tests HSE06 closed several narrow gaps, of up to 0.3 eV, and an optical one of 0.75 eV. A zero can also be false where the real crystal has a lower symmetry."}, "notes": ["The remaining notes are on the crystal's structure and ground state.", "A crystal with this formula and space group has been made, but this one began from another, predicted structure, and needn't have the same arrangement of atoms."], "values": {"band_gap_eV": 0.0}, "structure": {"cell": {"a": 4.675, "c": 10.212}, "sites": [["Ba", "2a", 0, 0, 0], ["Al", "4e", 0, 0, 0.3662], ["Si", "4d", 0, 0.5, 0.25]], "relaxed_in": "r²SCAN", "starting_structure": "a calculated one from the Alexandria database"}, "ground_state": {"method": "r²SCAN", "program": "dft", "energy_above_hull_meV_per_atom": 130, "band_gap_eV": 0.0, "magnetic_order": "none"}, "notes_on_the_results": {"notes": ["The remaining notes are on the crystal's structure and ground state.", "The crystal lies 130 meV per atom above another structure of this formula, a measured one (COD 4308097) in space group Pnma."]}, "run_times": {"this_property": ["HSE06 single point with band energies (5 atoms, 147 k-points, bands at 5 k-points): 13 s on 16 vCPUs (Intel Xeon)."]}}